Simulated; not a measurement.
{"formula": "Na2DyWO4(PO4)", "space_group": "Ibca", "property": "orbital make-up of the electronic states", "method": {"name": "r²SCAN, with Löwdin's projections of the states", "program": "our DFT code", "known_error": "In our tests on 61 crystals, our DFT code and VASP agreed within 0.05 eV on a centre and 1 point on a share nine times in ten, but another choice of orbitals often changes a share by 10 to 60% of itself, and typically moves a centre by 0.1 eV, or by 0.3 for an early metal's d and 0.7 for a metal's p."}, "notes": ["Our DFT code projects the states on free atoms' orbitals, made orthogonal by Löwdin's method, and our own script averages over energy, so counts and shares are approximate.", "A shell's centre is the mean energy of the middle 80% of its filled states, over all its element's atoms, and its marks are the means around their 10% and 90% points. Its count includes its share of the bonds, so a formally empty shell has one too.", "What a shell has below the lowest energy that is counted, as in the 2s bands of N, O and F, is left out, so its count can be short.", "Energies are from the valence-band top, and states are counted down to −12 eV. A shell may have gaps between its marks, so its centre is a mean and needn't be a level. Weight in a distant band can pull a mark far out, and the centre too.", "The shares of the highest filled and the lowest empty state are means over any states that are degenerate with them. Those within 0.3 eV can differ, since a flatter band nearby can outweigh that state.", "The rest of the states lies in shells that aren't named, such as most elements' outer s, or in no orbital, as between the atoms. At the lowest empty state it is so large that the named shells are a poor description. Most metals' empty p shells aren't projected on, so their neighbours' counts and shares take in part of that weight.", "The d shell of Dy is wide enough to take in part of the neighbours' states, so its weight in the filled states can be too high.", "These states are calculated without spin–orbit coupling, which would split W 5d.", "The remaining notes are on the crystal's structure and ground state.", "Dy is calculated as trivalent, with its 4f electrons held in the core, so their moment and levels are left out. Its PAW file is pslibrary's, regenerated with an added f projector that was set by agreement with VASP.", "The gap in r²SCAN is usually too narrow, but the 4f levels that are left out, above all Pr's and Tb's, can really lie inside a wide gap, and make the real one narrower still.", "The ground state's values with spin–orbit coupling are our DFT code's without it, plus the changes that VASP finds in r²SCAN, since our DFT code can't add it with our PAW files that hold 4f electrons in the core."], "values": {"filled_shells": {"Dy 5d": {"electrons_per_atom": 1.2, "centre_eV": -2.93, "lower_mark_eV": -5.4, "upper_mark_eV": -0.8}, "W 5d": {"electrons_per_atom": 3.2, "centre_eV": -3.16, "lower_mark_eV": -3.7, "upper_mark_eV": -2.5}, "P 3p": {"electrons_per_atom": 1.0, "centre_eV": -4.65, "lower_mark_eV": -5.2, "upper_mark_eV": -3.0}, "O 2p": {"electrons_per_atom": 4.9, "centre_eV": -1.88, "lower_mark_eV": -4.5, "upper_mark_eV": -0.2}}, "shares_within_0.3_eV_of_the_valence_band_top_percent": {"O 2p": 98, "the rest": 1}, "shares_within_0.3_eV_of_the_conduction_band_bottom_percent": {"W 5d": 56, "O 2p": 29, "Dy 5d": 3, "the rest": 12}, "shares_of_the_highest_filled_state_percent": {"O 2p": 99, "the rest": 1}, "shares_of_the_lowest_empty_state_percent": {"W 5d": 38, "O 2p": 18, "Dy 5d": 1, "the rest": 43}}, "structure": {"cell": {"a": 6.885, "b": 12.09, "c": 17.962}, "sites": [["Na", "16f", 0.0068, 0.0512, 0.1544], ["Dy", "8d", 0.25, 0.3212, 0], ["W", "8e", 0, 0.25, 0.3215], ["P", "8d", 0.25, 0.0684, 0], ["O", "16f", 0.0393, 0.1295, 0.7677], ["O", "16f", 0.0749, 0.1476, 0.0071], ["O", "16f", 0.21, 0.227, 0.3784], ["O", "16f", 0.2393, 0.0074, 0.5684]], "relaxed_in": "r²SCAN", "starting_structure": "a calculated one from the Materials Project"}, "ground_state": {"method": "r²SCAN", "program": "our DFT code", "energy_above_hull_meV_per_atom": 24, "magnetic_order_without_4f_moments": "none"}, "run_times": {"this_property": ["Our DFT code, r²SCAN single point with density of states (52 atoms, 5×5×5 k-mesh, 10×10×10 k-mesh for the density of states): 9.8 min on 16 vCPUs (AMD EPYC)."]}}